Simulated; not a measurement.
{"formula": "Y2Ti2O7", "space_group": "Fd-3m", "property": "a calculation that gave no result", "of": {"calculation": "a search for hops in a learned potential", "settings": {"ion": "O", "by": "interstitial"}}, "method": {"name": "a search for hops in a learned potential, for the crystal as relaxed in r²SCAN", "program": "UPET 0.3.1, and the DFT code"}, "notes": ["The remaining notes are on the crystal's structure and ground state.", "A real form can lie above another if it is made at high pressure or temperature. DFT can also misrank two forms, as r²SCAN puts rutile above anatase, and hcp Co above bcc.", "In a wide-gap oxide of Ti, V, Nb, Ta, Mo or W, the gap in r²SCAN is typically 0 to 15% below the measured edge of absorption, by our tests."], "structure": {"origin_choice": 2, "cell": {"a": 10.095}, "sites": [["Y", "16c", 0, 0, 0], ["Ti", "16d", 0.5, 0.5, 0.5], ["O", "8a", 0.125, 0.125, 0.125], ["O", "48f", 0.4204, 0.125, 0.125]], "relaxed_in": "r²SCAN", "starting_structure": "a measured one from the Crystallography Open Database"}, "ground_state": {"method": "r²SCAN", "program": "dft", "energy_above_hull_meV_per_atom": 9, "magnetic_order": "none"}, "notes_on_the_results": {"notes": ["No barrier is given for interstitial O, since the search in the learned potential failed to reach the saddle of a hop that may decide the barrier, and a second search, in PET-OMat, gave no sound path either. So DFT had no sound path to calculate. The search ran in the learned potential PET-MAD, in a supercell of 88 atoms that repeats every 10.1 Å, with the crystal's lattice held. The interstitial and its saddles were then relaxed again in a cell of 176 atoms (14.3 Å), whose energies are given. The potential has no notion of charge. The interstitial can rest in several forms. Form A is a pair of O atoms 1.44 Å apart that share one O2 site. Form B, which is 0.02 eV higher, is at (0.14, 0.14, 0.35), with 1 O at 1.43 Å. Form C, which is 0.51 eV lower, is at (0.12, 0.62, 0.12), with 4 Ti at 2.01 Å and 6 O at 2.31 Å. Form D, which is 0.65 eV higher, is at (0.05, 0.05, 0.20), with 1 O at 1.44 Å. Energies are counted from the interstitial's lowest form. The interstitial's lowest hops are one from form A to form B, of 0.77 Å, with its saddle at 0.04 eV in the smaller cell; one from form A to form A, of 0.87 Å along ⟨110⟩, at 0.55 eV (0.08 in the smaller cell); one from form A to form A, in which 3 atoms move together, by 1.51, 0.77 and 0.77 Å, at 0.96 eV in the smaller cell; one from form A to form A, of 1.56 Å along ⟨110⟩, at 1.02 eV in the smaller cell; one from form A to form A, of 2.28 Å, at 1.05 eV in the smaller cell. A saddle that is given only for the smaller cell couldn't be followed into the larger. Of 27 candidate hops, 14 were followed to a saddle, and 6 of those proved to be several hops in a row. As the potential relaxes them, without DFT, the hops that it followed to a saddle cross the crystal in all three directions at 0.96 eV, which is at best an upper limit. That figure doesn't count as a value. As the potential relaxes it, a form of the interstitial has equivalent places 0.5 Å apart, which the search counts as one. No saddle was sought for the step between them, so if the path needs that step, the barrier may be higher. Halfway along, and roughly relaxed by the potential in the smaller cell, one hop whose saddle wasn't reached lies at 0.12 eV. The search broke down there, so that is no result. Its band had its highest image at 11.71 eV when given up, which is no result either. The search was then repeated with PET-OMat as the potential. Halfway along, and roughly relaxed by the potential in the smaller cell, one hop whose saddle wasn't reached lies at 0.46 eV. The search broke down there, so that is no result. Every barrier, place, length and energy here, but the perfect crystal's, comes from structures that the learned potential relaxed and DFT didn't. Fixed settings of the search for hops, unless a run says otherwise: BFGS relaxes the defect's forms to 0.015 eV/Å or for 150 steps, whichever comes first. A band starts with 5 to 9 images between its ends, and has springs of 1 eV/Å² and the improved tangent. FIRE moves it to 0.3 eV/Å or for 25 steps, and then, with its top image climbing and looser limits for the others, to 0.04 eV/Å or for 80 steps. A band that passes a resting place is split there. A top image that hasn't settled is then moved on its own, by BFGS. A hop is given up if its ends relax to other places, if over 0.12 eV/Å is left on its top image, or if an atom jumps over 2.2 Å between images. In a larger cell BFGS relaxes each form and saddle to 0.01 eV/Å or for 110 steps, with a saddle kept from moving along its band. Any band still running 120 minutes into the search is stopped, and so is any relaxation at 180 minutes. Within one search, any second potential only recalculates the energies, with no atom moved, and its figures aren't given here.", "The remaining notes are on the crystal's structure and ground state.", "The crystal lies 9 meV per atom above another structure of this formula, one built by analogy with a form of Nd₂Ti₂O₇, in space group P2_1."]}, "run_times": {"this_calculation": ["The learned potential PET-MAD, relaxations and nudged elastic bands for an interstitial's hops (89 atoms, at least 14 paths, minima and saddles relaxed again with 177 atoms): 2.0 h on 16 vCPUs (AMD EPYC).", "The learned potential PET-OMat, relaxations and nudged elastic bands for an interstitial's hops (89 atoms, at least 1 path, minima and saddles relaxed again with 177 atoms): 44 min on 16 vCPUs (AMD EPYC).", "Together these used 44 vCPU-hours."]}}